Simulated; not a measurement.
{"property": "XPS core-level shifts at a defect", "host": "α-quartz SiO₂", "formula": "SiO2", "space_group": "P3_221", "defect": "Al on a site of Si next to F on a site of O", "symbol": "Al_Si–F_O(0)", "charge": 0, "series": ["Core-level shifts of F in α-quartz SiO₂", "Core-level shifts of Al in α-quartz SiO₂", "Core-level shifts of the host's atoms around a guest on a site of Si next to F on a site of O in α-quartz SiO₂"], "method": "Every value is calculated by DFT, and not measured, in the plane-wave PAW program VASP 6.6.1. The cell has 144 sites, on a lattice from r²SCAN in our DFT code, with one mean-value k-point, a cutoff of 410 eV and the PAW files Al_GW, F, O and Si_GW. The start is the lowest state of this charge in an earlier search of many sites, shapes and spins, in r²SCAN and HSE06. Its relaxation is in the meta-GGA r²SCAN, as a closed shell. That state's bonds, charges and core levels are used to choose at most three atoms, within 5.5 Å of the defect. On that structure, r²SCAN, the screened hybrid HSE06 and the GGA PBEsol give each one's binding energy as the difference of two total energies (ΔSCF), without and with a whole core hole. Its electron leaves the cell, the valence electrons relax, and the atoms and the other core electrons are held. The hole has no spin, and there is no spin–orbit coupling. Such an energy holds a constant of the PAW file, so only its shift is given, from a reference in the same supercell. Our own code aligns each cell with the perfect one by its far atoms' core levels, and takes out the potential of a charged defect's images, as Kumagai and Oba's point charges (Phys. Rev. B 89, 195205) in the crystal's calculated static permittivity. Bader charges are from critic2, with the smooth valence density summed in the whole density's basins, so they can differ from all-electron ones. The warm-ups start from neutral atoms' density, which in a charged cell draws a harmless warning from VASP's mixer (BRMIX).", "definitions": "A positive shift is to a higher binding energy. It's that between two peaks of one sample, with one Fermi level, in the limit of few defects. A defect that moves the Fermi level also moves all the peaks together, which isn't counted. A charged defect's own potential is counted, with no screening by free carriers or by a nearby defect of the other sign. The initial-state part is from the Kohn–Sham core level in the ground state, and the screening part is the rest, which is negative where the electrons screen the hole better than at the reference. The final state is the one that an SCF with a closed shell reached, and there are no satellites, widths or intensities. Few atoms lie beside a dilute defect, so a shift doesn't show that its peak could be seen. A small v is a vacancy.", "lab_check": "This method missed its lab check, whose mark was a mean miss of 25%. On 36 shifts of a host's atom with one or two known bonds changed, r²SCAN's mean miss was 0.63 eV, or 56% of the measured shifts' mean size (59% in HSE06 and 52% in PBEsol). Of the 34 that were measured at 0.3 eV or more, it gave 33 the right sign and 1 almost no shift, but it gave the smaller shift of Si–H in silicon the wrong sign. All are lines of O, C, Si, Ge or As, so no metal's line was checked, and none was measured at a lone defect in a bulk crystal. They are of the same bond at a surface, at an interface or in a film, where its strain, screening and charge differ. Our shift was too large in 13 of the 14 where our defect was charged (mostly O–H), and too small in 15 of the 22 where it was neutral. On 6 shifts between two forms of a guest, mostly in heavily doped or implanted samples, r²SCAN's mean miss was 2.55 eV (89%), with every sign right. Most of that miss is from two shifts in SiO₂ between forms of opposite charge, which it made about 2.5 times too large.", "known_error": "In our tests in r²SCAN, a cell about twice as large moved 35 shifts at 16 charged defects by a mean 0.02 eV (1.5% of their mean size) and at most 0.08, and 12 shifts at 6 neutral ones by a mean 0.04 eV (6%) and at most 0.15, at a deep defect in silicon. A cutoff of 600 eV with harder PAW files for the light elements moved 20 shifts by a mean 0.01 eV (0.7%). Like atoms' core levels in the perfect cells differ by up to 0.04 eV, and mostly by under 0.01, so a shift of under 0.1 eV means little. Searching 61 defects again, with three times the random moves, found a lower state at 7 of their 183 stable charges (4%).", "notes": ["In our tests on a few gas molecules, the frozen core of this PAW file for Al put two Al 2p shifts a mean 0.15 eV (12%) off all-electron ΔSCF's in PySCF."], "lines": [{"line": "F 1s", "atom": "F1", "which": "the defect's own F", "neighbours_in_r²SCAN": "1 Si at 1.66 Å and 1 Al at 1.89 Å", "Bader_charge_in_r²SCAN_e": -0.88, "against": "the line of F_O(+1) in the same crystal", "shift_eV": {"r²SCAN": -1.67, "HSE06": -1.68, "PBEsol": -1.62}, "agreement_between_methods": "The three methods agree on the sign. They span 0.06 eV, or 4% of their mean size.", "parts_in_r²SCAN_eV": {"initial_state": -1.87, "screening": 0.2}, "alignment_and_images_included_in_r²SCAN_eV": -0.75, "reference_sites_in_r²SCAN": [{"neighbours": "2 Si at 1.74 to 1.77 Å", "Bader_charge_e": -0.88}]}, {"line": "Al 2p", "atom": "Al2", "which": "the defect's own Al", "neighbours_in_r²SCAN": "3 O at 1.68 to 1.70 Å and 1 F at 1.89 Å", "Bader_charge_in_r²SCAN_e": 2.5, "against": "the line of Al_Si(-1) in the same crystal", "shift_eV": {"r²SCAN": 2.15, "HSE06": 2.19, "PBEsol": 2.09}, "agreement_between_methods": "The three methods agree on the sign. They span 0.10 eV, or 5% of their mean size.", "parts_in_r²SCAN_eV": {"initial_state": 2.05, "screening": 0.1}, "alignment_and_images_included_in_r²SCAN_eV": 0.74, "reference_sites_in_r²SCAN": [{"neighbours": "4 O at 1.73 Å", "Bader_charge_e": 2.49}]}, {"line": "O 1s", "atom": "O6", "which": "the O whose bonds the defect changes most, or one of several such, which is on or near a site of its own, 1.7 Å from the nearest part of the defect", "neighbours_in_r²SCAN": "1 Si at 1.59 Å and 1 Al at 1.70 Å", "Bader_charge_in_r²SCAN_e": -1.61, "against": "the line of O in the perfect crystal", "shift_eV": {"r²SCAN": -1.02, "HSE06": -1.02, "PBEsol": -0.98}, "agreement_between_methods": "The three methods agree on the sign. They span 0.04 eV, or 4% of their mean size.", "parts_in_r²SCAN_eV": {"initial_state": -0.94, "screening": -0.08}, "alignment_and_images_included_in_r²SCAN_eV": -0.02, "reference_sites_in_r²SCAN": [{"neighbours": "2 Si at 1.61 to 1.62 Å", "Bader_charge_e": -1.62}]}], "structure_in_r²SCAN": {"shape": "One F lies on a 2-fold site of O, with 1 Si at 1.66 Å and 1 Al at 1.89 Å. One Al lies on a 4-fold site of Si, with 3 O at 1.68 to 1.70 Å and 1 F at 1.89 Å. Those two atoms are 1.89 Å apart.", "largest_force_eV_per_Å": 0.03, "triplet_above_the_closed_shell_at_this_structure_and_k_point_eV": 6.8, "nearest_and_most_shifted_atoms": {"columns": "atom, x, y and z (Å from the defect's middle), Bader charge (e), and initial-state shift (eV; Al 2p, F 1s, O 1s and Si 2p) from its own site in the perfect crystal, or for one of the defect's own atoms from its reference", "rows": ["F1 -0.591 0.319 -0.663 -0.88 -1.87", "Al2 0.591 -0.319 0.663 +2.50 +2.05", "Si3 -2.085 0.053 -1.327 +3.24 +1.07", "O4 2.026 -0.479 -0.205 -1.61 -0.93", "O5 -0.213 -1.741 1.103 -1.61 -0.90", "O6 0.502 0.946 1.790 -1.61 -0.94", "O7 -2.482 1.467 -1.938 -1.61 +0.55", "O8 -2.985 -0.414 -0.099 -1.60 +0.58", "O9 -1.887 -1.067 -2.436 -1.61 +0.59", "Si10 -1.067 -2.270 2.340 +3.22 -0.44", "Si11 1.452 2.080 2.376 +3.23 -0.47", "Si12 3.011 0.085 -1.316 +3.23 -0.45", "O13 0.563 0.882 -3.669 -1.62 +0.07", "O14 2.982 -1.004 2.941 -1.62 +0.02", "O15 -0.054 -2.833 -1.903 -1.61 +0.07", "O16 -2.527 2.646 1.143 -1.61 +0.04"]}, "references": {"Al_Si(-1)": "One Al lies on a 4-fold site of Si, with 4 O at 1.73 Å.", "F_O(+1)": "One F lies on a 2-fold site of O, with 2 Si at 1.74 to 1.77 Å."}, "primitive_cell_Å": ["4.9192 0.0000 0.0000", "-2.4596 4.2602 0.0000", "0.0000 0.0000 5.4160"], "supercell_matrix": [[-2, 1, 0], [-2, -3, 0], [2, 1, 2]], "nearest_image_Å": 13}, "run_times": ["r²SCAN relaxation in VASP, with core levels and a triplet's single point, 2 runs (144 atoms): 1,314 to 1,418 s each on 16 vCPUs (AMD EPYC).", "r²SCAN relaxation of the perfect cell in VASP, with core levels and Bader charges (144 atoms): 271 s on 16 vCPUs (Intel Xeon).", "r²SCAN relaxation in VASP, with core levels, a triplet's single point and Bader charges (144 atoms): 1,072 s on 16 vCPUs (AMD EPYC).", "r²SCAN single point in VASP, and its Bader charges in critic2, 4 runs (144 atoms): 191 to 199 s each on 16 vCPUs (AMD EPYC).", "r²SCAN single points without a core hole and with each, in VASP, from a semilocal warm-up, 4 runs (144 atoms): 193 to 629 s each on 16 vCPUs (AMD EPYC).", "HSE06 single point without a core hole, in VASP, from a semilocal warm-up, 4 runs (144 atoms): 603 to 873 s each on 16 vCPUs (AMD EPYC).", "HSE06 single point with a core hole, in VASP, from a semilocal warm-up, 6 runs (144 atoms): 549 to 1,044 s each on 16 vCPUs (AMD EPYC, Intel Xeon).", "PBEsol single points without a core hole and with each, in VASP, from a semilocal warm-up, 4 runs (144 atoms): 118 to 372 s each on 16 vCPUs (AMD EPYC).", "PBEsol single point without a core hole, in VASP, from a semilocal warm-up (144 atoms): 74 s on 16 vCPUs (Intel Xeon)."]}